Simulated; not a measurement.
{"material": "amorphous SiO₂/largely crystalline HfO₂ with an oxide layer of 50% Ce and 50% Sr", "family": "dipole layers between amorphous silica and largely crystalline hafnia", "design": {"dopant": "Sr", "codopant": "Ce", "share": 50}, "added_cations_1e14_per_cm2": {"Ce": 3.63, "Sr": 3.63}, "method": "Learned potentials made this structure. NEP89 quenched the two films, and PET-MAD relaxed them, and then, with every mass set to 25 u, melted the middle of the stack at 5000 K, held it at 3200 K for 4.5 ps, cooled it to 1400 K in 9 ps and then to 100 K, and relaxed it. r²SCAN at 500 eV (PAW, Γ point, dipole correction) then relaxed it for up to 12 steps, towards 0.12 eV/Å. Atoms tagged 0 stayed where the potentials put them, and those tagged 2 moved as one body. The undoped stacks' and crystalline oxides' values were calculated beforehand in the DFT code, with the same PAW files. A threshold shift is the vacuum step of a blank, which is the same stack with a layer of HfO₂, less this stack's.", "check_against_measurements": "This method missed its check: for six elements, differences between mean shifts were 0.32 V off, where 0.25 was allowed and predicting no change gives 0.44. That supports a large change's direction, and not its size. The other quantities are unchecked. No measured shift was compared for Ce. Measured with Sr alone, in other stacks: the most negative of five caps of unknown dose (Kirsch et al., Applied Physics Letters, 2008), whose shifts were 0.25 to 0.6 V in size (Sivasubramani et al., VLSI Symposium 2007).", "limits": "There is no silicon channel, gate metal or fixed charge, and the layer was put at the interface by hand. The potentials have no explicit long-range electrostatics. PET-MAD's energies favour large dipoles more than r²SCAN's do, so it probably exaggerates differences between layers. The slab's free faces can set its gap. The melt's height is fixed by an assumed volume for each oxide, which the added thickness mostly repeats.", "note": "This is one small glass. Its step scatters from glass to glass by 0.6 to 1.2 V, depending on the layer, so only the mean of many is a prediction. A state's shares are as the DFT code divides it among the atoms, and another division would give other shares.", "zero_of_the_shifts": "The blank only adds HfO₂ to HfO₂, which should shift nothing, yet its vacuum step lies 0.26 ± 0.05 V from that of the stack with no layer, for an unknown cause. So the zero of these shifts is unsure by about that much, and those from the blank were mostly more negative than the measured ones.", "threshold_shift_of_all_cells_V": {"mean": -0.709, "standard_error": 0.071, "cells": 123, "mean_from_the_stack_with_no_layer": -0.44}, "r2SCAN": {"vacuum_step_hafnia_less_silica_eV": -1.199, "slab_gap_eV": 1.321, "highest_filled_state_shares": {"O": 0.93, "Si": 0.04, "Hf": 0.01, "Sr": 0.01, "Ce": 0.01}, "lowest_empty_state_shares": {"O": 0.04, "Si": 0.0, "Hf": 0.0, "Sr": 0.0, "Ce": 0.96}, "threshold_shift_V": -0.197, "largest_force_left_eV_per_angstrom": 0.385, "dopants": {"Ce": {"effective_coordination_number": 4.47, "oxygen_bond_angstrom": 2.17, "share_of_its_oxygens_on_Si": 0.47, "share_of_its_oxygens_on_Hf": 0.53}, "Sr": {"effective_coordination_number": 5.38, "oxygen_bond_angstrom": 2.544, "share_of_its_oxygens_on_Si": 0.74, "share_of_its_oxygens_on_Hf": 0.47}}, "Si_O_Si_bridges": 37, "oxygens_on_one_Si": 22, "O_O_bonds": 0}, "structure_from_the_learned_potentials": {"cell_angstrom": [10.5, 10.5, 29.0], "elements": "O O Si O Si O O O O O Si Si O O O O O O O Si O O Si O O O O O Si O O O O Si O Si O Si O O Si O O O Si O O O Si O Si Si Si Si Si O O O O O O O O O Si Si Si Si O Si O Si O O O Hf O O O O O O O Hf Hf O O O O O Hf Hf O O O O O O Hf Hf O O Hf O Hf O O Hf Hf O Hf Hf O O Hf O Hf O O Hf O O O O O O Hf O Hf O O Hf O O O Hf O Hf Hf O O Hf Hf O O Sr Sr O O O Ce O Sr Ce O Sr O Ce Ce O O O O O", "tags": "11101100100001111100010011001010101110101001101101000000001100000111111121221212111222211121221111211111122112211222122221212222112211121122211211111111111111111111", "positions_angstrom": [[0.118, 0.399, 12.406], [10.093, 4.55, 9.26], [2.286, 0.425, 9.394], [2.556, 7.418, 8.584], [0.352, 1.7, 11.415], [9.944, 0.223, 15.193], [2.048, 0.667, 7.757], [3.734, 3.728, 5.824], [1.4, 9.569, 9.73], [0.396, 8.59, 7.54], [4.088, 7.032, 8.234], [5.14, 9.681, 6.705], [4.251, 5.845, 7.146], [3.609, 0.982, 16.45], [9.69, 8.428, 16.396], [6.894, 3.519, 13.079], [0.205, 7.262, 9.84], [0.272, 3.012, 12.367], [7.866, 5.01, 7.435], [4.957, 4.532, 6.508], [5.914, 10.472, 7.906], [8.316, 0.007, 9.04], [1.022, 4.642, 8.397], [4.654, 8.32, 7.444], [7.047, 1.799, 10.727], [4.557, 4.387, 10.989], [7.579, 8.41, 7.735], [7.849, 2.363, 8.174], [7.0, 0.726, 14.459], [9.134, 9.117, 5.663], [8.264, 0.943, 13.398], [1.551, 3.405, 7.486], [6.96, 4.539, 9.76], [1.189, 8.236, 8.888], [6.661, 8.929, 10.154], [8.098, 3.175, 15.862], [5.26, 5.493, 13.892], [7.139, 3.821, 8.254], [9.934, 5.606, 11.681], [9.204, 5.132, 5.292], [0.256, 5.655, 10.326], [6.347, 9.361, 5.629], [3.873, 10.435, 6.032], [1.778, 5.188, 9.754], [6.358, 6.456, 13.228], [7.524, 7.031, 5.548], [6.161, 8.007, 13.726], [1.567, 1.552, 10.374], [2.306, 0.413, 6.174], [3.772, 0.264, 9.842], [7.704, 5.474, 5.886], [7.001, 9.549, 8.73], [0.225, 5.644, 5.679], [2.143, 3.384, 5.944], [7.676, 8.526, 6.11], [5.615, 3.677, 7.725], [6.231, 4.824, 5.48], [2.024, 1.841, 5.44], [5.002, 6.549, 9.466], [9.523, 1.919, 10.423], [0.423, 7.21, 5.223], [0.58, 5.734, 7.273], [1.295, 9.807, 5.508], [1.266, 4.502, 5.115], [0.193, 8.676, 5.948], [5.621, 5.36, 10.42], [2.93, 1.892, 15.245], [8.14, 1.509, 9.593], [2.975, 1.385, 13.761], [9.592, 10.495, 13.597], [5.437, 8.064, 18.246], [9.908, 10.021, 16.68], [9.11, 6.88, 22.051], [9.027, 5.874, 18.28], [7.36, 9.633, 23.824], [5.613, 8.344, 23.444], [3.68, 0.241, 19.897], [2.115, 4.36, 21.861], [2.288, 8.167, 18.004], [3.864, 1.95, 23.883], [0.431, 5.434, 20.27], [5.657, 2.757, 18.08], [9.187, 8.941, 13.396], [9.116, 3.102, 23.449], [0.362, 0.516, 22.35], [5.618, 4.352, 21.864], [0.366, 1.95, 23.878], [7.094, 7.154, 16.425], [0.384, 0.17, 20.256], [7.944, 6.332, 13.679], [9.111, 8.345, 23.443], [8.032, 7.99, 14.896], [3.858, 9.635, 23.819], [7.362, 7.193, 23.871], [1.345, 2.244, 15.638], [0.662, 0.196, 17.468], [2.272, 5.438, 18.248], [7.173, 4.412, 16.232], [7.362, 5.761, 22.344], [7.321, 1.495, 18.385], [5.544, 5.487, 18.302], [0.785, 6.207, 15.26], [5.546, 9.389, 19.725], [2.29, 2.622, 18.235], [1.929, 9.293, 19.69], [3.859, 7.195, 23.87], [3.862, 4.39, 23.816], [2.124, 4.106, 19.746], [0.464, 2.317, 17.497], [0.358, 9.636, 23.815], [3.86, 5.764, 22.344], [7.18, 6.778, 18.377], [7.5, 8.326, 19.655], [7.366, 1.948, 23.885], [3.863, 0.516, 22.356], [0.364, 4.391, 23.812], [3.785, 6.843, 18.589], [5.616, 9.603, 21.866], [2.113, 6.883, 22.046], [5.616, 3.099, 23.451], [2.115, 1.631, 22.062], [9.164, 3.463, 14.679], [5.612, 6.877, 22.054], [0.136, 8.243, 19.42], [2.11, 9.606, 21.861], [9.114, 4.356, 21.861], [2.115, 3.102, 23.447], [5.615, 1.628, 22.069], [4.026, 1.592, 18.387], [8.82, 2.548, 17.252], [9.113, 1.631, 22.065], [7.364, 0.514, 22.358], [0.313, 4.27, 16.802], [7.565, 3.048, 19.685], [7.234, 9.838, 15.308], [2.111, 8.347, 23.44], [0.133, 3.083, 19.392], [5.679, 4.09, 19.771], [0.361, 5.766, 22.339], [7.367, 4.389, 23.819], [9.106, 9.606, 21.864], [9.187, 4.456, 19.757], [9.188, 9.542, 19.772], [0.363, 7.195, 23.866], [3.743, 8.27, 20.106], [4.521, 3.017, 12.827], [4.888, 9.095, 15.872], [7.101, 1.886, 15.618], [3.56, 3.457, 15.278], [7.382, 0.368, 20.156], [5.088, 4.969, 15.993], [4.041, 6.663, 16.458], [8.568, 7.765, 11.287], [0.728, 4.232, 14.683], [3.966, 2.996, 19.985], [5.36, 10.412, 11.444], [5.62, 0.718, 13.709], [0.542, 6.577, 17.383], [8.438, 3.557, 12.073], [5.683, 0.212, 18.177], [7.301, 5.54, 20.216], [3.862, 5.503, 20.237], [6.437, 6.251, 11.597], [8.723, 10.403, 17.858]]}, "structure_after_r2SCAN": {"cell_angstrom": [10.5, 10.5, 29.0], "elements": "O O Si O Si O O O O O Si Si O O O O O O O Si O O Si O O O O O Si O O O O Si O Si O Si O O Si O O O Si O O O Si O Si Si Si Si Si O O O O O O O O O Si Si Si Si O Si O Si O O O Hf O O O O O O O Hf Hf O O O O O Hf Hf O O O O O O Hf Hf O O Hf O Hf O O Hf Hf O Hf Hf O O Hf O Hf O O Hf O O O O O O Hf O Hf O O Hf O O O Hf O Hf Hf O O Hf Hf O O Sr Sr O O O Ce O Sr Ce O Sr O Ce Ce O O O O O", "tags": "11101100100001111100010011001010101110101001101101000000001100000111111121221212111222211121221111211111122112211222122221212222112211121122211211111111111111111111", "positions_angstrom": [[-0.005, 0.479, 12.255], [10.141, 4.604, 9.357], [2.261, 0.471, 9.385], [2.556, 7.418, 8.584], [0.265, 1.79, 11.314], [9.714, 0.312, 14.969], [2.048, 0.667, 7.757], [3.734, 3.728, 5.824], [1.48, 9.559, 9.74], [0.396, 8.59, 7.54], [4.088, 7.032, 8.234], [5.14, 9.681, 6.705], [4.251, 5.845, 7.146], [3.272, 1.234, 15.794], [9.41, 8.484, 16.097], [6.351, 3.342, 12.879], [0.248, 7.259, 9.836], [0.188, 3.106, 12.218], [7.866, 5.01, 7.435], [4.957, 4.532, 6.508], [5.914, 10.472, 7.906], [8.307, -0.007, 9.058], [1.022, 4.642, 8.397], [4.654, 8.32, 7.444], [6.916, 1.844, 10.602], [4.455, 4.429, 10.806], [7.579, 8.41, 7.735], [7.849, 2.363, 8.174], [6.716, 0.708, 14.079], [9.134, 9.117, 5.663], [8.059, 0.992, 13.118], [1.551, 3.405, 7.486], [6.946, 4.513, 9.735], [1.189, 8.236, 8.888], [6.633, 8.903, 10.129], [7.629, 3.287, 15.414], [5.025, 5.764, 13.606], [7.139, 3.821, 8.254], [10.345, 5.736, 11.872], [9.204, 5.132, 5.292], [0.415, 5.668, 10.398], [6.347, 9.361, 5.629], [3.873, 10.435, 6.032], [1.872, 5.185, 9.701], [6.286, 6.512, 13.032], [7.524, 7.031, 5.548], [6.099, 8.111, 13.262], [1.457, 1.622, 10.242], [2.306, 0.413, 6.174], [3.732, 0.416, 9.942], [7.704, 5.474, 5.886], [7.001, 9.549, 8.73], [0.225, 5.644, 5.679], [2.143, 3.384, 5.944], [7.676, 8.526, 6.11], [5.615, 3.677, 7.725], [6.231, 4.824, 5.48], [2.024, 1.841, 5.44], [5.018, 6.636, 9.476], [9.405, 1.974, 10.38], [0.423, 7.21, 5.223], [0.58, 5.734, 7.273], [1.295, 9.807, 5.508], [1.266, 4.502, 5.115], [0.193, 8.676, 5.948], [5.593, 5.348, 10.331], [2.49, 2.001, 14.554], [8.078, 1.499, 9.553], [2.659, 1.303, 13.156], [9.41, 10.577, 13.369], [4.961, 8.063, 17.745], [9.731, 10.041, 16.407], [8.604, 6.902, 21.494], [8.524, 5.829, 17.732], [6.854, 9.655, 23.267], [5.107, 8.366, 22.888], [3.203, 0.279, 19.287], [1.609, 4.382, 21.304], [1.765, 8.1, 17.484], [3.358, 1.972, 23.326], [-0.066, 5.454, 19.665], [5.195, 2.791, 17.532], [9.064, 9.019, 13.152], [8.611, 3.124, 22.892], [-0.144, 0.538, 21.793], [5.112, 4.374, 21.307], [-0.14, 1.972, 23.321], [6.717, 7.339, 15.998], [-0.14, 0.198, 19.743], [7.837, 6.361, 13.545], [8.605, 8.367, 22.886], [7.913, 8.081, 14.649], [3.352, 9.657, 23.262], [6.856, 7.215, 23.314], [0.908, 2.25, 15.009], [0.544, 0.106, 17.173], [1.868, 5.401, 17.7], [6.652, 4.5, 15.697], [6.856, 5.783, 21.787], [6.861, 1.537, 17.831], [5.052, 5.492, 17.755], [0.313, 6.386, 14.858], [5.036, 9.434, 19.173], [1.838, 2.687, 17.62], [1.411, 9.405, 19.063], [3.353, 7.217, 23.313], [3.356, 4.412, 23.259], [1.64, 4.091, 19.194], [0.039, 2.417, 16.84], [-0.148, 9.658, 23.258], [3.355, 5.786, 21.787], [6.692, 6.762, 17.885], [7.019, 8.342, 19.106], [6.86, 1.97, 23.328], [3.357, 0.538, 21.8], [-0.142, 4.413, 23.255], [3.31, 6.859, 18.073], [5.11, 9.625, 21.309], [1.607, 6.905, 21.49], [5.111, 3.121, 22.894], [1.609, 1.653, 21.505], [8.734, 3.517, 14.25], [5.106, 6.899, 21.497], [-0.367, 8.284, 18.872], [1.604, 9.628, 21.304], [8.608, 4.378, 21.304], [1.609, 3.124, 22.89], [5.109, 1.65, 21.512], [3.56, 1.636, 17.775], [8.359, 2.767, 16.834], [8.607, 1.653, 21.508], [6.858, 0.536, 21.8], [-0.049, 4.32, 16.251], [7.058, 3.04, 19.182], [7.032, 9.888, 14.984], [1.605, 8.369, 22.883], [-0.292, 3.09, 18.816], [5.18, 4.107, 19.228], [-0.145, 5.788, 21.782], [6.861, 4.411, 23.262], [8.6, 9.628, 21.307], [8.704, 4.398, 19.18], [8.682, 9.556, 19.275], [-0.143, 7.217, 23.309], [3.237, 8.328, 19.537], [4.32, 2.273, 11.675], [4.69, 9.032, 15.473], [6.716, 1.893, 15.236], [2.882, 3.644, 14.475], [6.872, 0.38, 19.592], [4.494, 4.881, 15.462], [3.602, 6.68, 15.927], [8.584, 7.709, 11.168], [0.412, 4.468, 14.094], [3.472, 3.005, 19.415], [4.776, 9.372, 11.503], [5.405, 0.477, 13.229], [0.098, 6.562, 17.014], [7.969, 3.38, 11.982], [5.232, 0.221, 17.58], [6.808, 5.54, 19.672], [3.39, 5.526, 19.705], [6.508, 6.153, 11.454], [8.496, 10.588, 17.418]]}, "run_times": ["melt and quench of 2 cells with the learned potential PET-MAD, 64 runs (164 atoms): 2,319 to 6,924 s each on 4 vCPUs (AMD EPYC, Intel Xeon).", "r²SCAN relaxation, 128 runs (164 atoms): 512 to 8,379 s each on 16 vCPUs (AMD EPYC, Intel Xeon).", "HSE06 single point, 4 runs (164 atoms): 915 to 1,430 s each on 16 vCPUs (Intel Xeon)."]}